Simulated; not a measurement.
{"material": "amorphous Ge₃₂Se₃₀S₂₈Te₁₀", "family": "selector and phase-change alloys", "design": {"base": "Ge", "second": "Se", "second_percent": 30, "third": "S", "third_percent": 28, "fourth": "Te", "fourth_percent": 10}, "nominal_atomic_percent": {"Ge": 32.0, "S": 28.0, "Se": 30.0, "Te": 10.0}, "method": "A learned potential (a NEP) cooled 6 melts of about 100 atoms (starting temperature 1200 K) at 0.7 K/ps, under 0.3 GPa, and another, PET-MAD, annealed them. r²SCAN+rVV10 then relaxed each glass's atoms and volume at 0 K. The melts were cooled under a load, which was chosen to bring six trial glasses near their measured densities. So fast a quench leaves more disorder than a real glass has, and the composition may really crystallise or unmix. VASP then calculated the cells in r²SCAN+rVV10 at one k-point, without spin. A cell counts as relaxed if no force is over 0.15 eV/Å. A learned potential proposes how the ions follow a strain or a field, and directions in which it slides are pinned. That can leave one cell's modulus a fifth too high. The moduli are Voigt's averages, an upper bound. Neighbours are counted within 0.4 Å of the sum of their covalent radii but not across four-membered rings, and their means are over the atoms. The mean bond length averages each kind of bond's median. The formation energy is from the elements' crystals and molecules, whose runs had their own cutoff and k-meshes, with no correction. The electrons' responses are plain r²SCAN's. The spectrum is of independent electrons on a finer mesh, with the empty bands raised by HSE06's shift. Tauc's line is fitted where α is 100,000 to 400,000 per cm. The index is at 1550 nm, from that spectrum alone. The index leaves out the defects' absorption, below the Tauc gap or under 0.25 eV in r²SCAN. A nearly gapless cell's index can be a fifth from the others'.", "check_against_measurements": {"summary": "Against measurements on chalcogenide films and glasses, this method's mean error, and its root-mean-square error in a change, were: density 3% low and 4% (32 cases, and 1 with no value); Young's modulus 14% low and 20% (32 cases); index 7% high and 11% (18 cases); dielectric constant κ 4% high and 24% (8 cases, and 2 with no value); Tauc gap 22% low and 29% (27 cases). Over amorphous materials of all sorts, they were 1% high and 2% for 50 bond lengths, and 1% high and 13% for 53 coordination numbers. Between like materials the Tauc gap did no better than predicting no change. There were too few cases to judge dielectric constant κ. No formation energy or thermal conductivity was compared.", "properties": {"density": {"bar": "met", "least_change_taken_as_resolved": "10%"}, "Young's modulus": {"bar": "missed, with an error in a change of 20%, against a bar of 13% and 44% for predicting no change", "least_change_taken_as_resolved": "22%"}, "refractive index": {"bar": "missed, with an error in a change of 11%, against a bar of 3.5% and 22% for predicting no change", "least_change_taken_as_resolved": "13%"}, "mean bond length": {"bar": "missed, with an error in a change of 2.7% among films, against a bar of 2% and 22% for predicting no change", "least_change_taken_as_resolved": "4%"}, "mean coordination number": {"bar": "missed, with an error in a change of 13% (15% among films), against a bar of 10% and 69% for predicting no change", "least_change_taken_as_resolved": "17%"}}, "failed": {"Tauc gap, between like materials": "an error in a change of 29%, against a bar of 9% and 24% for predicting no change"}}, "remarks": ["Tauc's line is fitted to the cells' mean r²SCAN spectrum of independent electrons, raised by that much, where α is 100,000 to 400,000 cm⁻¹."], "density_g_per_cm3": {"mean": 3.816, "standard_error": 0.061, "cells": 6}, "youngs_modulus_gpa": {"mean": 17.472, "standard_error": 1.954, "cells": 6}, "refractive_index": {"mean": 2.435, "standard_error": 0.022, "cells": 4}, "static_dielectric_constant": {"mean": 8.756, "standard_error": 0.449, "cells": 4}, "tauc_gap_ev": {"mean": 1.503, "standard_error": 0.064, "cells": 4}, "mean_coordination": {"mean": 2.627, "standard_error": 0.012, "cells": 6}, "mean_bond_length_angstrom": {"mean": 2.355, "standard_error": 0.001, "cells": 6}, "formation_energy_ev_per_atom": {"mean": -0.198, "standard_error": 0.003, "cells": 6}, "reuss_lower_bound_on_youngs_modulus_gpa": 14.97, "neighbours": {"Ge": {"S": {"number": 1.719, "median_distance_angstrom": 2.245}, "Se": {"number": 1.771, "median_distance_angstrom": 2.377}, "Te": {"number": 0.375, "median_distance_angstrom": 2.605}}, "S": {"Ge": {"number": 1.964, "median_distance_angstrom": 2.245}, "Te": {"number": 0.024, "median_distance_angstrom": 2.501}}, "Se": {"Ge": {"number": 1.889, "median_distance_angstrom": 2.377}, "Se": {"number": 0.056, "median_distance_angstrom": 2.401}, "Te": {"number": 0.083, "median_distance_angstrom": 2.565}}, "Te": {"Ge": {"number": 1.2, "median_distance_angstrom": 2.605}, "S": {"number": 0.067, "median_distance_angstrom": 2.501}, "Se": {"number": 0.25, "median_distance_angstrom": 2.565}, "Te": {"number": 0.633, "median_distance_angstrom": 2.761}}}, "spectrum": {"note": "Near and below the gap it includes the defect states that so fast a quench leaves.", "photon_energy_ev": [0.5, 1.0, 1.5, 2.0, 2.5, 3.0, 3.5, 4.0, 4.5], "epsilon_2": [0.0, 0.001, 0.148, 0.822, 2.249, 3.327, 4.498, 4.907, 5.186]}, "notes_on_the_results": {"remarks": ["HSE06's highest filled and lowest empty levels at Γ, which may be a defect's, lie 1.16, 1.74, 1.18, 1.60 eV apart in the cells. It puts the six levels on each side of the gap 0.55 eV further apart, on average, than r²SCAN does.", "The cells' own indices are 2.370, 2.470, 2.451, 2.446, and those cells' mean density is 3.778 g/cm³."]}, "run_times": ["melt and quench on a learned NEP in LAMMPS, and an anneal on PET-MAD-S 1.6, 6 runs (100 atoms): 1,600 to 1,652 s each on 4 vCPUs (AMD EPYC).", "r²SCAN+rVV10 relaxation in VASP, 6 runs (100 atoms): 249 to 2,885 s each on 16 vCPUs (AMD EPYC, Intel Xeon).", "r²SCAN response to a field in VASP, 4 runs (100 atoms): 2,132 to 4,322 s each on 16 vCPUs (AMD EPYC).", "r²SCAN+rVV10 force constants in VASP, 4 runs (100 atoms): 558 to 944 s each on 16 vCPUs (AMD EPYC, Intel Xeon).", "r²SCAN+rVV10 elastic constants in VASP, 6 runs (100 atoms): 989 to 2,012 s each on 16 vCPUs (AMD EPYC).", "HSE06 levels in VASP, 4 runs (100 atoms): 145 to 195 s each on 16 vCPUs (AMD EPYC, Intel Xeon).", "r²SCAN optical spectrum in VASP, 4 runs (100 atoms): 515 to 735 s each on 16 vCPUs (AMD EPYC, Intel Xeon)."]}